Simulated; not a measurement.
{"material": "amorphous Al₄₅Ti₂₁Zr₂₁Hf₁₃ oxide", "family": "amorphous high-κ oxides", "design": {"base": "Al", "second": "Zr", "second_percent": 21, "third": "Hf", "third_percent": 13, "fourth": "Ti", "fourth_percent": 21, "nitrogen": 0}, "nominal_atomic_percent": {"Al": 16.22, "Hf": 4.68, "O": 63.96, "Ti": 7.57, "Zr": 7.57}, "method": "One cell of this glass, which learned potentials quenched from the melt and DFT then relaxed. One cell's values scatter about the glass's. Springs kept the hot anions from pairing. So fast a quench leaves more disorder than a real glass has, and the composition may really crystallise or unmix. VASP then calculated the cells in r²SCAN+rVV10 at one k-point, without spin. A cell counts as relaxed if no force is over 0.15 eV/Å. A learned potential proposes how the ions follow a strain or a field, and directions in which it slides are pinned. That can leave one cell's modulus a fifth too high. The moduli are Voigt's averages, an upper bound. Neighbours are counted within 1.32 times the cation's usual distance to its three nearest anions, and their means are over the cations. The mean bond length averages each kind of bond's median. The formation energy is from the elements' crystals and molecules, whose runs had their own cutoff and k-meshes, with no correction. The electrons' responses are plain r²SCAN's. The spectrum is of independent electrons on a finer mesh, with the empty bands raised by HSE06's shift. Tauc's line is fitted where α is 30,000 to 200,000 per cm, and no gap is given where it ends well below the cells' lowest transitions. The index is at 633 nm, from ε∞ in a finite field, with that spectrum's dispersion.", "check_against_measurements": {"summary": "Against measurements on dense films and bulk glasses of oxides and oxynitrides, this method's mean error, and its root-mean-square error in a change, were: density 1% low and 5% (45 cases); Young's modulus 18% low and 21% (29 cases); index 1% high and 3% (34 cases); dielectric constant κ 3% low and 37% (76 cases); Tauc gap 13% low and 23% (31 cases, and 1 with no value). Over amorphous materials of all sorts, they were 1% high and 2% for 50 bond lengths, and 1% high and 13% for 53 coordination numbers. No formation energy or thermal conductivity was compared.", "properties": {"density": {"bar": "met", "least_change_taken_as_resolved": "12%"}, "Young's modulus": {"bar": "missed, with an error in a change of 21% (23% among films), against a bar of 11% and 64% for predicting no change", "least_change_taken_as_resolved": "26%"}, "refractive index": {"bar": "missed, with an error in a change of 4.1% among films, against a bar of 3.5% and 19% for predicting no change", "least_change_taken_as_resolved": "7%"}, "dielectric constant κ": {"bar": "missed, with an error in a change of 37% (45% among films), against a bar of 15% and 90% for predicting no change", "least_change_taken_as_resolved": "57%"}, "Tauc gap": {"bar": "missed, with an error in a change of 23%, against a bar of 9% and 39% for predicting no change", "least_change_taken_as_resolved": "26%"}, "mean bond length": {"bar": "missed, with an error in a change of 2.7% among films, against a bar of 2% and 22% for predicting no change", "least_change_taken_as_resolved": "4%"}, "mean coordination number": {"bar": "missed, with an error in a change of 13% (15% among films), against a bar of 10% and 69% for predicting no change", "least_change_taken_as_resolved": "17%"}}}, "atoms_in_the_cell": {"Al": 16, "Hf": 5, "O": 64, "Ti": 8, "Zr": 7}, "density_g_per_cm3": 5.017, "youngs_modulus_gpa": 163.575, "mean_coordination": 5.583, "mean_bond_length_angstrom": 1.973, "formation_energy_ev_per_atom": -3.417, "static_dielectric_constant": 16.991, "refractive_index": 2.054, "tauc_gap_ev": 4.29, "bulk_modulus_gpa": 146.532, "shear_modulus_gpa": 62.246, "electronic_dielectric_constant": 4.071, "hse06_gap_between_levels_at_gamma_ev": 4.109, "failures": [], "structure_from_the_learned_potential": {"cubic_cell_side_angstrom": 10.376, "positions_angstrom": {"Al": [[5.607, 9.907, 6.703], [3.877, 4.218, 2.804], [10.362, 1.214, 1.469], [9.604, 2.413, 8.942], [0.109, 7.626, 6.791], [9.622, 9.715, 9.424], [1.199, 4.546, 1.269], [5.644, 2.251, 1.235], [8.447, 3.573, 1.095], [6.78, 4.517, 3.411], [1.369, 2.523, 3.767], [3.242, 7.818, 5.921], [7.65, 10.004, 1.037], [2.975, 9.724, 1.937], [4.406, 7.312, 8.558], [9.081, 0.049, 6.696]], "Hf": [[4.257, 4.542, 9.723], [1.619, 7.823, 9.773], [2.441, 1.841, 0.254], [0.899, 9.89, 4.565], [2.268, 10.273, 7.512]], "O": [[3.811, 0.092, 0.402], [0.658, 0.413, 6.417], [5.019, 3.21, 6.097], [5.643, 8.478, 7.906], [8.41, 1.59, 5.952], [7.832, 3.954, 6.962], [4.469, 10.146, 3.079], [4.002, 9.4, 5.987], [2.632, 1.551, 8.661], [2.277, 1.0, 4.175], [6.78, 3.563, 1.724], [6.329, 0.738, 0.532], [4.771, 7.529, 2.599], [3.089, 6.627, 4.619], [1.034, 9.734, 9.069], [9.29, 9.769, 4.901], [2.222, 3.935, 10.197], [6.861, 8.07, 4.468], [5.865, 0.88, 5.503], [0.356, 2.076, 10.264], [10.359, 3.227, 4.614], [8.336, 3.433, 9.695], [7.076, 2.85, 4.207], [4.405, 2.597, 10.369], [9.434, 8.781, 7.615], [3.079, 6.242, 9.331], [7.272, 0.08, 2.859], [2.894, 3.477, 4.267], [2.173, 8.767, 3.412], [2.571, 8.098, 1.153], [8.134, 5.078, 4.557], [5.158, 0.623, 8.172], [3.117, 8.621, 8.441], [9.563, 7.412, 2.927], [9.175, 0.817, 8.383], [3.329, 1.467, 6.408], [0.09, 0.946, 3.305], [0.766, 6.749, 8.119], [9.664, 6.648, 5.607], [1.525, 2.912, 2.035], [7.378, 9.651, 6.777], [7.004, 8.425, 1.623], [5.018, 8.178, 10.277], [9.318, 10.355, 0.738], [2.422, 5.375, 2.376], [5.087, 4.831, 3.975], [5.62, 6.008, 9.267], [5.798, 3.641, 8.575], [7.752, 5.837, 0.05], [7.291, 6.064, 2.566], [4.493, 2.482, 2.581], [9.956, 8.08, 10.237], [0.799, 5.983, 0.223], [4.675, 5.068, 1.272], [1.543, 8.434, 6.103], [1.516, 4.968, 6.283], [1.634, 0.392, 1.423], [4.056, 6.562, 6.887], [9.767, 4.627, 1.625], [7.6, 9.217, 9.62], [7.763, 6.447, 7.822], [3.336, 4.039, 7.82], [10.309, 3.688, 7.891], [8.903, 2.159, 2.008]], "Ti": [[7.526, 8.263, 8.041], [2.976, 7.126, 2.812], [7.248, 4.839, 8.67], [4.223, 2.275, 7.744], [5.238, 9.925, 9.789], [8.332, 6.91, 4.134], [6.023, 8.97, 3.161], [6.871, 2.646, 5.98]], "Zr": [[8.536, 1.232, 3.886], [5.998, 6.663, 0.973], [9.341, 6.607, 1.074], [4.209, 1.469, 4.441], [3.581, 4.838, 5.751], [1.492, 4.911, 8.382], [9.73, 4.514, 5.91]]}}, "structure_relaxed_by_dft": {"cubic_cell_side_angstrom": 10.37, "positions_angstrom": {"Al": [[5.613, 9.893, 6.692], [3.865, 4.21, 2.805], [10.348, 1.199, 1.466], [9.599, 2.414, 8.941], [0.114, 7.626, 6.791], [9.617, 9.704, 9.413], [1.202, 4.544, 1.27], [5.642, 2.256, 1.24], [8.437, 3.573, 1.095], [6.77, 4.52, 3.412], [1.363, 2.51, 3.763], [3.238, 7.817, 5.902], [7.64, 10.003, 1.042], [2.97, 9.712, 1.939], [4.41, 7.306, 8.548], [9.082, 0.062, 6.689]], "Hf": [[4.249, 4.543, 9.718], [1.623, 7.822, 9.766], [2.441, 1.84, 0.265], [0.889, 9.883, 4.555], [2.269, 10.27, 7.508]], "O": [[3.812, 0.09, 0.412], [0.653, 0.412, 6.409], [5.015, 3.203, 6.1], [5.661, 8.44, 7.86], [8.407, 1.605, 5.958], [7.818, 3.961, 6.953], [4.458, 10.143, 3.074], [4.012, 9.392, 5.969], [2.643, 1.552, 8.662], [2.269, 0.985, 4.188], [6.771, 3.574, 1.724], [6.32, 0.745, 0.534], [4.771, 7.532, 2.603], [3.076, 6.619, 4.611], [1.04, 9.735, 9.07], [9.266, 9.785, 4.888], [2.217, 3.935, 10.192], [6.863, 8.069, 4.469], [5.863, 0.871, 5.496], [0.354, 2.073, 10.263], [10.344, 3.219, 4.601], [8.327, 3.425, 9.691], [7.06, 2.856, 4.204], [4.403, 2.6, 10.368], [9.433, 8.784, 7.608], [3.082, 6.245, 9.327], [7.264, 0.085, 2.858], [2.887, 3.463, 4.274], [2.181, 8.759, 3.411], [2.583, 8.089, 1.155], [8.136, 5.079, 4.549], [5.154, 0.6, 8.165], [3.137, 8.629, 8.446], [9.567, 7.41, 2.926], [9.168, 0.818, 8.384], [3.334, 1.462, 6.413], [0.092, 0.959, 3.301], [0.785, 6.758, 8.112], [9.661, 6.649, 5.61], [1.546, 2.911, 2.032], [7.383, 9.664, 6.792], [6.98, 8.431, 1.622], [5.023, 8.17, 10.247], [9.312, 10.331, 0.739], [2.413, 5.363, 2.385], [5.077, 4.83, 3.974], [5.617, 6.001, 9.252], [5.793, 3.625, 8.564], [7.747, 5.823, 0.054], [7.284, 6.071, 2.566], [4.485, 2.478, 2.579], [9.947, 8.067, 10.212], [0.803, 5.987, 0.228], [4.656, 5.072, 1.277], [1.548, 8.439, 6.104], [1.51, 4.956, 6.28], [1.632, 0.389, 1.432], [4.038, 6.562, 6.883], [9.764, 4.622, 1.616], [7.584, 9.215, 9.612], [7.791, 6.429, 7.82], [3.335, 4.033, 7.822], [10.299, 3.682, 7.888], [8.886, 2.148, 1.993]], "Ti": [[7.525, 8.252, 8.033], [2.976, 7.112, 2.808], [7.249, 4.836, 8.665], [4.227, 2.278, 7.752], [5.234, 9.926, 9.788], [8.333, 6.909, 4.136], [6.014, 8.974, 3.169], [6.867, 2.652, 5.982]], "Zr": [[8.526, 1.244, 3.887], [5.988, 6.658, 0.969], [9.337, 6.604, 1.073], [4.2, 1.461, 4.445], [3.584, 4.833, 5.749], [1.491, 4.91, 8.378], [9.73, 4.509, 5.904]]}}, "run_times": ["melt and quench on the learned potential PET-MAD-S 1.6 (with VASP's single points, to correct its pressure), 6 runs (97 to 100 atoms): 5,589 to 8,372 s each on 4 vCPUs (AMD EPYC).", "r²SCAN+rVV10 relaxation in VASP, 6 runs (97 to 100 atoms): 415 to 787 s each on 16 vCPUs (AMD EPYC, Intel Xeon).", "r²SCAN response to a field in VASP, 4 runs (97 to 100 atoms): 1,367 to 3,340 s each on 16 vCPUs (AMD EPYC).", "r²SCAN+rVV10 force constants in VASP, 4 runs (97 to 100 atoms): 485 to 830 s each on 16 vCPUs (AMD EPYC, Intel Xeon).", "r²SCAN+rVV10 elastic constants in VASP, 6 runs (97 to 100 atoms): 927 to 1,631 s each on 16 vCPUs (AMD EPYC, Intel Xeon).", "HSE06 levels in VASP, 4 runs (97 to 100 atoms): 181 to 382 s each on 16 vCPUs (AMD EPYC, Intel Xeon).", "r²SCAN optical spectrum in VASP, 4 runs (97 to 100 atoms): 880 to 1,158 s each on 16 vCPUs (AMD EPYC)."]}